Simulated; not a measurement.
{"formula": "Sc6MgZr3", "space_group": "P2_1/m", "property": "Bader charges", "method": {"name": "r²SCAN, with Bader's analysis of the density", "program": "our DFT code", "known_error": "In our tests on over 100 crystals, our DFT code's and VASP's mean charges of an element differed by 0.01 e in the median, and by about 0.3 e at most, in perchlorates, where our DFT code's match a calculation with all the electrons."}, "notes": ["Sites are numbered by element in the order of the structure's list, and are given only where an element's atoms differ by 0.05 e or more.", "A Bader charge is not an oxidation state: in a salt it's usually smaller, and in an alloy it also counts how the atoms share the space.", "Our own script averages the atoms' charges, and gives any maximum of the density on a bond between two like atoms of a non-metal or metalloid to those atoms.", "Electrons between the atoms, as in an electride, count as an atom's unless the density has a maximum there."], "caution": "The crystal's structure or ground state is in some doubt; see the notes after the results.", "structure": {"cell": {"a": 10.28, "b": 3.202, "c": 15.405, "beta": 108.3}, "sites": [["Sc", "2e", 0.0371, 0.25, 0.0991], ["Sc", "2e", 0.1459, 0.25, 0.7987], ["Sc", "2e", 0.4277, 0.25, 0.3913], ["Sc", "2e", 0.5583, 0.25, 0.1004], ["Sc", "2e", 0.6677, 0.25, 0.8175], ["Sc", "2e", 0.7508, 0.25, 0.5006], ["Mg", "2e", 0.3498, 0.25, 0.6914], ["Zr", "2e", 0.2533, 0.25, 0.996], ["Zr", "2e", 0.8539, 0.25, 0.6996], ["Zr", "2e", 0.9723, 0.25, 0.4012]], "relaxed_in": "r²SCAN", "starting_structure": "a calculated one from the Alexandria database"}, "values": {"mean_charges_e": {"Sc": 0.86, "Mg": -0.32, "Zr": -1.61}, "charges_of_unlike_sites_e": {"Sc1": 1.09, "Sc2": 0.64, "Sc3": 0.94, "Sc4": 0.98, "Sc5": 0.85, "Sc6": 0.65, "Zr1": -2.43, "Zr2": -1.94, "Zr3": -0.47}, "mean_basin_volumes_Å3": {"Sc": 17.5, "Mg": 25.4, "Zr": 36.8}}, "ground_state": {"method": "r²SCAN", "program": "our DFT code", "energy_above_hull_meV_per_atom": 46, "magnetic_order": "ferromagnetic", "kind_of_order_is_decided_in_this_method": false}, "notes_on_the_results": {"notes": ["The remaining notes are on the crystal's structure and ground state.", "The magnetic order is undecided, since the lowest states are too close to rank with confidence. DFT often gives a metal weak moments that the real one lacks, so this one's may not be real."]}, "run_times": {"this_property": ["Our DFT code, r²SCAN single point with Bader charges (20 atoms, 192 k-points, spin-polarised): 3.1 min on 16 vCPUs (AMD EPYC)."]}}